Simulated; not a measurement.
{"formula": "Ti3Pd4", "space_group": "R-3", "property": "plasma frequency and Fermi velocity", "method": {"name": "r²SCAN", "program": "The DFT code and BoltzTraP2 26.3.1", "known_error": "In our tests on 28 metals, its plasma frequencies missed the measured ones by 13% in the median and were mostly too high, most of all in the magnets Fe and FeSn, at 1.7 and 2.6 times the measured."}, "notes": ["BoltzTraP2 interpolated the bands from 1483 irreducible k-points. The sums over the Fermi surface are at 300 K, without spin–orbit coupling. The plasma frequency is Drude's, unscreened. All electrons are taken to have one mean free path λ, which isn't calculated. Correlations that make electrons heavier are left out."], "values": {"plasma_frequency_eV": 2.47, "rms_fermi_velocity_1e5_m_per_s": 2.18, "resistivity_times_mean_free_path_1e-16_ohm_m2": 18.8, "lowest_plasma_frequency_eV": 2.18, "highest_plasma_frequency_eV": 2.97, "resistivity_times_mean_free_path_along_best_axis_1e-16_ohm_m2": 13.8, "resistivity_times_mean_free_path_along_worst_axis_1e-16_ohm_m2": 23.0}, "structure": {"cell": {"a": 11.82, "c": 5.393}, "sites": [["Ti", "18f", 0.0451, 0.2217, 0.2124], ["Pd", "3a", 0, 0, 0], ["Pd", "3b", 0, 0, 0.5], ["Pd", "18f", 0.0524, 0.2628, 0.6991]], "relaxed_in": "r²SCAN", "starting_structure": "a calculated one from the Alexandria database"}, "ground_state": {"method": "r²SCAN", "program": "dft", "energy_above_hull_meV_per_atom": 42, "magnetic_order": "none"}, "notes_on_the_results": {"notes": ["The plasma frequency is 2.18 eV in the ab plane and 2.97 along c, with a root mean square of 2.47. On their own k-mesh, these sums have 0.76 states per eV and atom at the Fermi level.", "The resistivity times λ is 23.0 × 10⁻¹⁶ Ω m² in the ab plane and 13.8 along c, with a harmonic mean of 18.8."]}, "run_times": {"this_property": ["r²SCAN single point with band energies, 8 runs (14 atoms, 250 k-points): from 12 s (bands at 62 k-points) to 43 s (bands at 741 k-points) on 16 vCPUs (Intel Xeon), summing to 4.5 min.", "BoltzTraP2, band interpolation and Boltzmann transport, 4 runs (14 atoms, 11 bands): from 3 s (62 irreducible k-points) to 10 s (1,483 irreducible k-points) on 4 vCPUs (AMD EPYC), summing to 21 s.", "Together these used 73 vCPU-minutes."]}}